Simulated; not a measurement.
{"formula": "SrPt4B4", "space_group": "I4/m", "property": "electric field gradients and quadrupole couplings", "method": {"name": "r²SCAN", "program": "dft", "known_error": "These runs use's own PAW data, which differ from the ground state's."}, "notes": ["The gradients are for atoms at rest. Vzz is the tensor's principal value of largest size. A coupling is the size of eQVzz/h, for the isotope's tabulated quadrupole moment Q (Stone, IAEA, INDC(NDS)-0833, 2021).", "Spin–orbit coupling is left out, which can move the gradients at and beside Pt. In our tests it moved some heavy elements' by next to nothing, and Bi's in Bi₂Se₃ by over half.", "We haven't compared a gradient at Pt with measurement, so the known error doesn't cover it."], "caution": "Some of these results are doubtful; see the notes after them.", "structure": {"cell": {"a": 8.419, "c": 3.508}, "sites": [["Sr", "2a", 0, 0, 0], ["Pt", "8h", 0.1694, 0.4197, 0], ["B", "8h", 0.2273, 0.6753, 0]], "relaxed_in": "r²SCAN", "starting_structure": "a calculated one from the Alexandria database"}, "values": {"sites": {"Sr": {"Vzz_1e21_V_per_m2": 3.71, "asymmetry": 0.0, "isotope": "87Sr", "quadrupole_coupling_size_MHz": 27.3, "highest_NQR_line_MHz": 4.55}, "Pt": {"Vzz_1e21_V_per_m2": -12.8, "asymmetry": 0.13, "Vzz_axis": "at right angles to c (towards a neighbouring B)"}, "B": {"Vzz_1e21_V_per_m2": -1.05, "asymmetry": 0.75, "isotope": "11B", "quadrupole_coupling_size_MHz": 1.03, "highest_NQR_line_MHz": 0.561}}}, "ground_state": {"method": "r²SCAN", "program": "dft", "energy_above_hull_meV_per_atom": 85, "magnetic_order": "none"}, "notes_on_the_results": {"notes": ["Among the atoms of Pt, Vzz lies along 2 different directions.", "By Löwdin's projections in the DFT code, Pt's d orbitals hold 8.74 electrons, and dxy + dx²−y² − (dxz + dyz)/2 − dz² is +0.09, with z along the axis of Vzz. These counts move charge from anions to cations, so they compare only between sites with like neighbours, and to about 0.03 electron. A positive imbalance makes Vzz more positive, but uneven p orbitals, which aren't counted, often outweigh it.", "The gradient at Pt is what is left of large parts that cancel.", "At Sr and B, a coarser mesh of k-points may change the gradient by up to a quarter, or by 0.04 × 10²¹ V/m² where it is small."]}, "run_times": {"this_property": ["r²SCAN single point with electric field gradients (9 atoms, 3,993 k-points): 68 s on 4 vCPUs (Intel Xeon).", "r²SCAN single point with electric field gradients on a coarser k-mesh as a check (9 atoms, 1,536 k-points): 53 s on 4 vCPUs (Intel Xeon).", "r²SCAN single point (9 atoms, 1,029 k-points): 9 s on 16 vCPUs (AMD EPYC).", "Together these used 10 vCPU-minutes."]}}